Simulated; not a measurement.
{"formula": "ScNbRu2", "space_group": "P4/mmm", "property": "Mössbauer parameters", "of": {"nucleus": "99Ru"}, "method": {"name": "r²SCAN", "program": "dft", "known_error": "In our tests its isomer shifts missed 11 measured ones by 0.06 mm/s on average, of a range of 1.9."}, "notes": ["The parameters are for atoms at rest. Velocities are for the γ ray of 89.4 keV. The coupling is eQVzz, for the excited level's tabulated quadrupole moment Q of +231 mb (Stone, IAEA, INDC(NDS)-0833, 2021).", "The isomer shift is against Ru metal, from the density at the nucleus by a straight line that is fitted to the measured shifts of 11 sites. Four of those are complex ions, which we calculated in salts of our own choice. We haven't compared this nucleus's calculated couplings with measured ones."], "structure": {"cell": {"a": 3.169, "c": 6.392}, "sites": [["Sc", "1a", 0, 0, 0], ["Nb", "1b", 0, 0, 0.5], ["Ru", "2h", 0.5, 0.5, 0.2612]], "relaxed_in": "r²SCAN", "starting_structure": "a calculated one from the Open Quantum Materials Database"}, "values": {"sites": {"Ru": {"isomer_shift_mm_per_s": -0.03, "quadrupole_coupling_mm_per_s": 0.02, "Vzz_1e21_V_per_m2": 0.25, "asymmetry": 0, "Vzz_axis": "along c"}}}, "ground_state": {"method": "r²SCAN", "program": "dft", "energy_above_hull_meV_per_atom": 9, "magnetic_order": "none"}, "notes_on_the_results": {"notes": ["By Löwdin's projections, Ru's d orbitals hold 7.41 electrons, and dxy + dx²−y² − (dxz + dyz)/2 − dz² is −0.01, with z along the axis of Vzz. These counts move charge from anions to cations, so they compare only between sites with like neighbours, and to about 0.03 electron. A positive imbalance makes Vzz more positive, but uneven p orbitals, which aren't counted, often outweigh it.", "The remaining notes are on the crystal's structure and ground state.", "The crystal lies 9 meV per atom above another structure of this formula, one from the Materials Project in space group Fm-3m."]}, "run_times": {"this_property": ["r²SCAN single point with electric field gradients (4 atoms, 15,000 k-points): 14 s on 16 vCPUs (AMD EPYC).", "r²SCAN single point with electric field gradients (4 atoms, 5,832 k-points): 23 s on 4 vCPUs (AMD EPYC).", "r²SCAN single point (4 atoms, 3,150 k-points): 19 s on 4 vCPUs (AMD EPYC).", "Together these used 6.5 vCPU-minutes."]}}